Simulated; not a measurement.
{"formula": "Ti3TaTe8", "space_group": "R-3m", "property": "plasma frequency and Fermi velocity", "method": {"name": "r²SCAN+rVV10", "program": "The DFT code and BoltzTraP2 26.3.1", "known_error": "In our tests on 28 metals, its plasma frequencies missed the measured ones by 13% in the median and were mostly too high, most of all in the magnets Fe and FeSn, at 1.7 and 2.6 times the measured."}, "notes": ["BoltzTraP2 interpolated the bands from 515 irreducible k-points. The sums over the Fermi surface are at 300 K, without spin–orbit coupling. The plasma frequency is Drude's, unscreened. All electrons are taken to have one mean free path λ, which isn't calculated. Correlations that make electrons heavier are left out."], "values": {"plasma_frequency_eV": 2.39, "rms_fermi_velocity_1e5_m_per_s": 3.89, "resistivity_times_mean_free_path_1e-16_ohm_m2": 36.2, "lowest_plasma_frequency_eV": 0.87, "highest_plasma_frequency_eV": 2.86, "resistivity_times_mean_free_path_along_best_axis_1e-16_ohm_m2": 25.6, "resistivity_times_mean_free_path_along_worst_axis_1e-16_ohm_m2": 207}, "structure": {"cell": {"a": 7.494, "c": 20.801}, "sites": [["Ti", "9d", 0.5, 0, 0.5], ["Ta", "3b", 0, 0, 0.5], ["Te", "6c", 0, 0, 0.2495], ["Te", "18h", 0.1655, 0.8345, 0.0831]], "relaxed_in": "r²SCAN+rVV10", "starting_structure": "a calculated one from the Alexandria database"}, "ground_state": {"method": "r²SCAN+rVV10", "program": "dft", "energy_above_hull_meV_per_atom": 16, "magnetic_order": "none"}, "notes_on_the_results": {"notes": ["The plasma frequency is 2.86 eV in the ab plane and 0.87 along c, with a root mean square of 2.39. On their own k-mesh, these sums have 0.41 states per eV and atom at the Fermi level.", "The resistivity times λ is 25.6 × 10⁻¹⁶ Ω m² in the ab plane and 207 along c, with a harmonic mean of 36.2."]}, "run_times": {"this_property": ["r²SCAN+rVV10 single point with band energies, 7 runs (12 atoms, 162 k-points): from 9 s (bands at 32 k-points) to 42 s (bands at 515 k-points) on 16 vCPUs, summing to 2.9 min.", "BoltzTraP2, band interpolation and Boltzmann transport, 4 runs (12 atoms, 7 bands): from 3 s (32 irreducible k-points) to 4 s (515 irreducible k-points) on 4 vCPUs (AMD EPYC), summing to 14 s.", "Together these used 47 vCPU-minutes."]}}